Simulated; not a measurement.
{"formula": "Ti6Si2S", "space_group": "P-62m", "property": "electric field gradients and quadrupole couplings", "method": {"name": "r²SCAN", "program": "dft", "known_error": "In our tests on 74 crystals, 83 quadrupole couplings of various elements lay typically 10% from the measured ones, and within 25% four times in five, though small ones can be far off."}, "notes": ["The gradients are for atoms at rest. Vzz is the tensor's principal value of largest size. A coupling is the size of eQVzz/h, for the isotope's tabulated quadrupole moment Q (Stone, IAEA, INDC(NDS)-0833, 2021). A site's number counts its element's sites in the structure's order."], "caution": "Some of these results are doubtful; see the notes after them.", "structure": {"cell": {"a": 6.749, "c": 3.439}, "sites": [["Ti", "3f", 0.2532, 0, 0], ["Ti", "3g", 0.5993, 0, 0.5], ["Si", "2c", "1/3", "2/3", 0], ["S", "1b", 0, 0, 0.5]], "relaxed_in": "r²SCAN", "starting_structure": "a guess, made by putting other elements into another crystal's structure, and relaxing or resizing it with learned potentials"}, "values": {"sites": {"Ti1": {"Vzz_1e21_V_per_m2": 2.32, "asymmetry": 0.86, "Vzz_axis": "along c", "isotope": "49Ti", "quadrupole_coupling_size_MHz": 13.9, "highest_NQR_line_MHz": 2.73}, "Ti2": {"Vzz_1e21_V_per_m2": -2.21, "asymmetry": 0.22, "Vzz_axis": "along c", "isotope": "49Ti", "quadrupole_coupling_size_MHz": 13.2, "highest_NQR_line_MHz": 2.82}, "Si": {"Vzz_1e21_V_per_m2": 2.76, "asymmetry": 0.0}, "S": {"Vzz_1e21_V_per_m2": -2.18, "asymmetry": 0.0, "isotope": "33S", "quadrupole_coupling_size_MHz": 3.65, "highest_NQR_line_MHz": 1.83}}}, "ground_state": {"method": "r²SCAN", "program": "dft", "energy_above_hull_meV_per_atom": 2, "magnetic_order": "none"}, "notes_on_the_results": {"notes": ["At Si and S, a coarser mesh of k-points may change the gradient by up to a quarter, or by 0.04 × 10²¹ V/m² where it is small.", "Where the asymmetry is near 1, Vzz's sign and axis say little."]}, "run_times": {"this_property": ["r²SCAN single point with electric field gradients (9 atoms, 3,456 k-points): 18 s on 16 vCPUs (AMD EPYC).", "r²SCAN single point with electric field gradients (9 atoms, 1,900 k-points): 35 s on 4 vCPUs (AMD EPYC).", "Together these used 7.1 vCPU-minutes."]}}